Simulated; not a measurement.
{"material": "amorphous La₀.₅Ta₀.₅O₁.₂₂N₀.₅₂ on GaN", "family": "amorphous insulators on GaN and silicon carbide", "design": {"channel": "GaN", "host": "Ta", "guest": "La", "share": 0.5, "nitrogen": 0.3}, "what": "one cell of amorphous La₀.₅Ta₀.₅O₁.₂₂N₀.₅₂", "formula": "La17Ta17N18O41", "method": "Quenched from the melt with the learned potential PET-MAD, which also gave the vibrations, and relaxed with its cell in r²SCAN (our DFT code). The gap with vibrations is from one snapshot, so its difference from the gap at rest is noisy. A gap is at Γ. It passes over one filled level for every 20 anions, and up to as many empty ones that are spread over fewer than ten atoms. The optical permittivity is from r²SCAN in VASP.", "check_against_measurements": {"summary": "Barriers for holes were compared with 18 photoemission values from three groups, mostly of simple oxides on GaN. A change of insulator within one group's values was 0.63 eV off, against 1.03 eV for predicting no change, but among the metal oxides alone it was hardly better than predicting no change. Barriers for electrons failed the same check (1.6 eV off, no better than no change), and oxynitrides, the interface's own dipole and the other properties are unchecked.", "properties": {"barrier for holes": {"bar": "missed, with an error in a change of 0.63 eV, where 0.5 was allowed and predicting no change gives 1.03", "least_change_taken_as_resolved": "0.65 eV"}}, "failed": {"barrier for electrons": "an error in a change of 1.63 eV, against a bar of 0.50 and 1.60 for predicting no change"}}, "known_limit": "Against 12 measured cases on GaN and SiC, ten of this method's conduction edges were within about 0.8 eV, as often high as low. MgO's was about 3 eV too low, and that of an oxide of Al and Ti 1.5 eV too high. So a change in the barrier for electrons between insulators was no better than predicting none.", "caveats": ["By our own rule, a cell is partly crystallised if its cations' strongest Bragg peak is over half a perfect crystal's. Glassy ones have 0.15 to 0.4 of it, and some lie between.", "The hybrid's gaps of these glasses can miss those of real films by about 2 eV either way. Silica's is 9.9 eV against a measured 8.9 (Afanas'ev and Stesmans, 2000), and MgO's barriers on GaN are 2.3 eV for holes and 0.1 for electrons, against a measured 1.2 and 2.8 (Supardan and colleagues, 2019)."], "quench_ps": 14.4, "partly_crystallised": false, "density_g_cm3": 7.162, "optical_permittivity_zz": 4.874, "gap_ev": {"r2scan": 3.055, "hse06": 3.884, "dielectric_dependent_pbe0": 4.283, "dielectric_dependent_pbe0_with_vibrations": 3.876}, "cations": {"La": {"anions_around": 6.882, "median_bond_angstrom": 2.529}, "Ta": {"anions_around": 5.294, "median_bond_angstrom": 1.987}}, "largest_force_left_ev_angstrom": 0.05, "structure_from_learned_potential": {"lattice_angstrom": [[11.405, 0.0, 0.0], [0.0, 11.405, 0.0], [0.0, 0.0, 11.405]], "sites_fractional": [["O", 0.28, 0.1334, 0.1706], ["N", 0.5045, 0.139, 0.0556], ["Ta", 0.614, 0.2539, 0.1106], ["Ta", 0.3282, 0.0352, 0.4731], ["Ta", 0.6954, 0.304, 0.5532], ["Ta", 0.1724, 0.8249, 0.5485], ["O", 0.0557, 0.5137, 0.285], ["N", 0.4234, 0.106, 0.352], ["La", 0.9295, 0.6682, 0.6671], ["O", 0.2741, 0.3878, 0.8587], ["O", 0.2068, 0.3696, 0.1549], ["Ta", 0.3008, 0.5731, 0.5737], ["La", 0.3349, 0.6439, 0.8721], ["La", 0.7661, 0.944, 0.1249], ["O", 0.903, 0.663, 0.452], ["N", 0.9007, 0.0552, 0.3156], ["N", 0.7664, 0.2793, 0.3987], ["La", 0.0708, 0.1423, 0.5607], ["N", 0.1979, 0.5348, 0.6996], ["Ta", 0.4355, 0.0475, 0.1881], ["La", 0.6402, 0.7873, 0.8409], ["O", 0.3124, 0.4311, 0.4755], ["O", 0.2639, 0.6492, 0.0752], ["O", 0.532, 0.3358, 0.2262], ["O", 0.6626, 0.9867, 0.7771], ["O", 0.4407, 0.814, 0.8473], ["O", 0.0288, 0.2607, 0.3806], ["La", 0.1284, 0.9801, 0.2063], ["N", 0.669, 0.4961, 0.5118], ["N", 0.6697, 0.7811, 0.0472], ["O", 0.8436, 0.8397, 0.7579], ["N", 0.7681, 0.1748, 0.1395], ["O", 0.8514, 0.2722, 0.892], ["O", 0.7341, 0.6035, 0.771], ["Ta", 0.9036, 0.1898, 0.0234], ["Ta", 0.0499, 0.6618, 0.3593], ["La", 0.3699, 0.9853, 0.7787], ["La", 0.3683, 0.3151, 0.6773], ["N", 0.7389, 0.1556, 0.6237], ["N", 0.3125, 0.8634, 0.4314], ["N", 0.1693, 0.6561, 0.4737], ["Ta", 0.4588, 0.8088, 0.527], ["O", 0.8565, 0.0411, 0.9609], ["La", 0.5024, 0.4514, 0.3832], ["Ta", 0.8871, 0.231, 0.2966], ["O", 0.9669, 0.5028, 0.7812], ["O", 0.6384, 0.342, 0.9776], ["O", 0.2792, 0.1894, 0.5435], ["O", 0.7398, 0.5376, 0.1027], ["N", 0.4638, 0.9743, 0.5733], ["O", 0.0553, 0.1274, 0.0605], ["Ta", 0.7996, 0.9868, 0.6761], ["La", 0.0429, 0.9362, 0.8657], ["O", 0.0694, 0.3624, 0.9582], ["O", 0.2122, 0.0515, 0.8809], ["N", 0.7797, 0.9162, 0.5232], ["O", 0.6596, 0.3784, 0.7155], ["N", 0.1229, 0.7522, 0.2358], ["O", 0.0795, 0.7964, 0.6835], ["O", 0.1133, 0.2898, 0.6995], ["O", 0.5656, 0.8367, 0.4028], ["La", 0.6165, 0.0524, 0.4308], ["O", 0.3253, 0.7448, 0.6358], ["O", 0.155, 0.76, 0.9056], ["La", 0.3382, 0.7261, 0.2604], ["Ta", 0.0561, 0.438, 0.126], ["N", 0.0047, 0.5793, 0.0442], ["O", 0.9531, 0.0447, 0.6985], ["O", 0.8209, 0.815, 0.2839], ["O", 0.5907, 0.7143, 0.6103], ["O", 0.0153, 0.864, 0.0599], ["Ta", 0.1043, 0.7129, 0.0596], ["N", 0.9315, 0.3285, 0.1531], ["La", 0.2384, 0.2708, 0.3306], ["N", 0.0474, 0.8667, 0.4407], ["Ta", 0.114, 0.4183, 0.7959], ["O", 0.4479, 0.1763, 0.7912], ["O", 0.5406, 0.2757, 0.515], ["O", 0.5288, 0.6005, 0.9522], ["O", 0.5418, 0.6248, 0.2441], ["Ta", 0.6118, 0.6335, 0.09], ["La", 0.6983, 0.6867, 0.4009], ["Ta", 0.6133, 0.5415, 0.6627], ["La", 0.2442, 0.2234, 0.9895], ["N", 0.4457, 0.5232, 0.6701], ["La", 0.819, 0.4723, 0.9274], ["O", 0.4211, 0.6443, 0.4463], ["O", 0.5935, 0.9996, 0.2323], ["O", 0.3476, 0.909, 0.1644], ["O", 0.2124, 0.9812, 0.6161], ["La", 0.6462, 0.1909, 0.8267], ["O", 0.1782, 0.074, 0.3834], ["Ta", 0.8928, 0.9103, 0.3975]]}, "structure_after_r2scan": {"lattice_angstrom": [[11.313, 0.225, 0.211], [0.225, 11.533, -0.151], [0.211, -0.151, 11.287]], "sites_fractional": [["O", 0.2903, 0.1325, 0.1639], ["N", 0.5232, 0.1263, 0.0461], ["Ta", 0.6174, 0.2351, 0.1277], ["Ta", 0.3158, 0.0331, 0.4768], ["Ta", 0.6894, 0.3042, 0.5616], ["Ta", 0.1672, 0.8282, 0.5532], ["O", 0.0264, 0.549, 0.2523], ["N", 0.4115, 0.0963, 0.3548], ["La", 0.9379, 0.6564, 0.6617], ["O", 0.273, 0.4084, 0.8818], ["O", 0.1901, 0.3664, 0.1603], ["Ta", 0.2893, 0.5752, 0.5705], ["La", 0.3544, 0.6339, 0.8688], ["La", 0.7914, 0.9484, 0.1188], ["O", 0.8998, 0.6633, 0.4564], ["N", 0.9115, 0.0505, 0.3077], ["N", 0.7533, 0.266, 0.4006], ["La", 0.0622, 0.1709, 0.5887], ["N", 0.1887, 0.5401, 0.706], ["Ta", 0.444, 0.0473, 0.1855], ["La", 0.6504, 0.7936, 0.8454], ["O", 0.3049, 0.43, 0.4755], ["O", 0.2908, 0.6484, 0.0725], ["O", 0.5101, 0.2996, 0.2464], ["O", 0.6528, 0.9948, 0.7871], ["O", 0.4515, 0.8042, 0.834], ["O", 0.0188, 0.2633, 0.3935], ["La", 0.1332, 0.9803, 0.209], ["N", 0.6695, 0.4907, 0.5062], ["N", 0.6676, 0.7919, 0.0588], ["O", 0.8405, 0.8445, 0.7524], ["N", 0.7821, 0.1722, 0.1405], ["O", 0.834, 0.2614, 0.89], ["O", 0.7364, 0.6135, 0.7489], ["Ta", 0.9157, 0.2004, 0.0208], ["Ta", 0.0488, 0.6849, 0.3548], ["La", 0.3712, 0.979, 0.7833], ["La", 0.3481, 0.3235, 0.6829], ["N", 0.734, 0.1621, 0.6364], ["N", 0.304, 0.8635, 0.4304], ["N", 0.1595, 0.6535, 0.4713], ["Ta", 0.4532, 0.8083, 0.5191], ["O", 0.8785, 0.0446, 0.956], ["La", 0.5032, 0.448, 0.3834], ["Ta", 0.8858, 0.2259, 0.2992], ["O", 0.9538, 0.4867, 0.7712], ["O", 0.6286, 0.3394, 0.0072], ["O", 0.2684, 0.1902, 0.5502], ["O", 0.7836, 0.5596, 0.0723], ["N", 0.4534, 0.9703, 0.5738], ["O", 0.058, 0.1197, 0.0771], ["Ta", 0.7939, 0.9938, 0.6802], ["La", 0.042, 0.9298, 0.8625], ["O", 0.048, 0.3278, 0.9655], ["O", 0.2063, 0.045, 0.8821], ["N", 0.7678, 0.9324, 0.5229], ["O", 0.6535, 0.3911, 0.724], ["N", 0.1388, 0.7589, 0.2264], ["O", 0.0769, 0.7919, 0.6912], ["O", 0.1296, 0.301, 0.7333], ["O", 0.5529, 0.8277, 0.3851], ["La", 0.6067, 0.0657, 0.4386], ["O", 0.3149, 0.7457, 0.6292], ["O", 0.1878, 0.7714, 0.9139], ["La", 0.356, 0.728, 0.2521], ["Ta", 0.0471, 0.4373, 0.1222], ["N", 0.0681, 0.5549, 0.9906], ["O", 0.9501, 0.0435, 0.6938], ["O", 0.8345, 0.8144, 0.2855], ["O", 0.5866, 0.7152, 0.595], ["O", 0.0041, 0.8383, 0.0516], ["Ta", 0.1235, 0.7058, 0.0514], ["N", 0.925, 0.3307, 0.1634], ["La", 0.2378, 0.2632, 0.3339], ["N", 0.0423, 0.8572, 0.4393], ["Ta", 0.1106, 0.4445, 0.8281], ["O", 0.4182, 0.1811, 0.8052], ["O", 0.5333, 0.275, 0.5296], ["O", 0.5695, 0.5973, 0.9417], ["O", 0.5676, 0.6043, 0.2402], ["Ta", 0.6389, 0.6369, 0.0856], ["La", 0.7043, 0.6855, 0.3957], ["Ta", 0.6082, 0.5509, 0.6537], ["La", 0.2419, 0.2182, 0.9811], ["N", 0.4397, 0.528, 0.6636], ["La", 0.7829, 0.457, 0.8916], ["O", 0.4141, 0.639, 0.4385], ["O", 0.609, 0.0287, 0.2373], ["O", 0.3734, 0.9072, 0.1583], ["O", 0.1942, 0.9827, 0.6195], ["La", 0.6196, 0.1937, 0.8414], ["O", 0.1687, 0.0757, 0.3872], ["Ta", 0.8901, 0.9176, 0.3991]]}, "run_times": ["r²SCAN and HSE06 on the channel's crystal in our DFT code (4 atoms): 11 s on 16 vCPUs (Intel Xeon).", "melt, quench and vibrations of the glass with PET-MAD, 6 runs (93 atoms): 2,244 to 2,349 s each on 4 vCPUs (AMD EPYC).", "r²SCAN relaxation of the glass in our DFT code, 6 runs (93 atoms): 164 to 508 s each on 16 vCPUs (AMD EPYC, Intel Xeon).", "levels of the glass in our DFT code, once with HSE06 and twice with dielectric-dependent PBE0, 6 runs (93 atoms): 208 to 1,402 s each on 16 vCPUs (AMD EPYC, Intel Xeon).", "melt and quench of the insulator on the channel with PET-MAD, 10 runs (280 atoms): 1,127 to 1,968 s each on 16 vCPUs (AMD EPYC).", "r²SCAN relaxation of the stack in our DFT code, 10 runs (370 atoms): 509 to 1,517 s each on 16 vCPUs (AMD EPYC, Intel Xeon)."]}